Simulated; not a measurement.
{"step": "Mo(NH3)(CO)5* → Mo(CO)5* + NH3*", "face": "β-Mo₂N(001)", "about": "Part of a network of reactions for the thermal atomic layer deposition of Mo2N on itself. The slab was cut from the crystal at rev-vdW-DF2's lattice (a = 4.244, c = 7.987 Å), and is 10.3 Å thick, with its lowest 67% of atoms held and Mo and N outermost. In rev-vdW-DF2 it had the lowest surface energy of 12 endings with the film's own formula, of 8 low-index faces that aren't polar, each in its smallest cell. In rev-vdW-DF2's tests of this slab with Cl, CO and an adatom, a finer k-mesh than the energies' moved an energy of adsorption by up to 0.03 eV (1.3%), a wider cell (where the site was the same) by 0.01 eV (0.4%), and more held layers by 0.01 eV (0.6%), where the percentages are of those energies' mean size. In rev-vdW-DF2 3.5% of the bulk crystal's phonon modes are imaginary, down to 125i cm⁻¹, so it may distort, though this slab didn't. By that functional's static energies this ending would take up more N wherever the film is stable, so a lone fragment here binds to a face that would probably be partly covered. Vibrations are taken on a rigid slab, so by the reduced mass the stretch of a bond to one of its N, other than H's, can be a quarter or more too low. The film is taken to be this form of the crystal, though it may grow in another, or be amorphous.", "method": "Plane-wave PAW DFT in our DFT code. rev-vdW-DF2 made the structures and vibrations, from starts that learned potentials proposed, and r²SCAN+rVV10, optB88-vdW and RPBE are single points on those structures. optB88-vdW is close kin to rev-vdW-DF2, so their agreement shows little, and RPBE has no dispersion, so it binds large fragments too weakly. A star marks what is adsorbed. Each fragment is alone in its cell on a clean face, where a film that grows is crowded and rough. Energies are electronic, with no zero-point energy unless they say so. The slab is Mo108N54, with its lowest 108 atoms held, in a cell of 1.62 nm² by 30 Å, with a dipole correction. Its k-mesh is 2×2 shifted for structures and 2×2 shifted for energies, which are extrapolated from a Gaussian smearing of 0.2 eV. Each energy had a search for lower electronic states. rev-vdW-DF2's also tested for a magnet, and the other methods have spin only where it found one. Wavenumbers are with the slab held still, so by the reduced mass the stretch of a bond to one of its atoms is too low, by up to about half where that atom is much the lighter. Reactants and products are each at their lowest found, and apart, from runs that aren't among those timed here. Atoms count as bonded within 1.22 times the sum of their covalent radii plus 0.1 Å, and hollows of different stacking aren't told apart.", "search": "The learned potential PET-MAD began 36 scans and 80 guesses with the bonds half made, and refined the lowest, which it also tried at 24 other places. Another learned potential climbed from 32 copies of the lowest tops. DFT tried 2 of the lowest paths, and a lower one may exist. Moves between sites and conformers are taken to be faster than the step. One calculator jumped between all these structures, which is the likely cause of any warning on its trajectory's energy.", "known_errors": ["Against 15 barriers of small molecules on Ru, Rh, Ir and NiAl, derived from measurements (three are those of functionals that match molecular beams, one of them RPBE), the mean absolute error was 0.41 eV (46% of the mean size) in rev-vdW-DF2, 0.50 (55%) in r²SCAN+rVV10, 0.35 (39%) in optB88-vdW and 0.16 (18%) in RPBE. On average rev-vdW-DF2 put the 7 from the gas 0.56 eV (77%) too low, the 5 splittings on the surface 0.29 eV (31%) too low and the 3 recombinations 0.28 eV (22%) too high. In rev-vdW-DF2, 29 differences between them of over 0.2 eV (0.87 on average) were 58% off, and 86% had the right sign. So rev-vdW-DF2 missed our pass mark (0.2 eV and 25%, with differences under 50% off and 85% right in sign). RPBE met it. Trends between faces are barely tested. No measured case had a halogen, a precursor or a large ligand, or was on Mo or a silicide.", "In all 26 whole reactions that were checked against tabulated enthalpies (of metal halides, carbonyls and RuO₄), all four methods put the way from the gaseous precursor to the film too far uphill, by a mean 1.6 to 1.9 eV a molecule (47% to 57% of the mean size). Their spread doesn't show this error, and how it's shared among the steps is unknown.", "A random 162 steps were searched again on PET-MAD alone, about three times as hard and from another seed. In rev-vdW-DF2 its top was over 0.1 eV lower (about 14% of a typical barrier) in 24, and that much higher in 11. Only 10 of the lower ones were converged saddles that lead to the products, and those were at most 0.5 eV lower.", "As a test of the program alone, VASP made r²SCAN+rVV10 single points on the same structures for 1099 steps of smaller fragments without spin. Its barriers differed from our DFT code's by a mean 0.004 eV (0.6% of their mean size), and by at most 0.03."], "outcome": "On the lowest proposed path DFT couldn't converge this step's saddle, so the barrier is only an estimate, which may be too high or too low. The top is no stationary point: DFT relaxed it with its reacting coordinates held where PET-MAD's path was highest, and with springs on any other bond within the adsorbate that was about to part. Its distances from the slab were held too, as a first relaxation slid away from that point or was otherwise unsound. ", "reaction_energy_eV": {"rev-vdW-DF2": -0.91, "r²SCAN+rVV10": -0.87, "optB88-vdW": -0.83, "RPBE": -0.91, "range": "0.08 eV, 9% of their mean size (0.08 eV without RPBE)", "signs": "agree"}, "in_rev-vdW-DF2": {"apart": {"Mo(NH3)(CO)5*": "Mo to 1 Mo; C to 2 Mo (×2); O to 2 Mo (×2); O to 1 Mo", "Mo(CO)5*": "Mo to 4 Mo and 1 N; C to 3 Mo (×2); O to 2 Mo (×2)", "NH3*": "N to 1 Mo"}, "at_the_top": {"bonds_to_the_slab_Å": {"Mo1–Mo(s)": [3.0], "C2–Mo(s)": [2.14, 2.15, 2.68], "O3–Mo(s)": [2.14, 2.25], "C6–Mo(s)": [2.13, 2.17, 2.25, 2.35], "O7–Mo(s)": [2.31], "O11–Mo(s)": [2.27]}, "own_bonds_Å": {"Mo1–C2": 2.29, "C2–O3": 1.36, "Mo1–C4": 1.98, "C4–O5": 1.16, "Mo1–O7": 2.35, "C6–O7": 1.34, "Mo1–C8": 2.02, "C8–O9": 1.16, "Mo1–C10": 1.86, "C10–O11": 1.21}, "bader_charge_e": -2.4, "bader_charges_e": {"Mo1": 1.38, "C2": -0.18, "O3": -1.1, "C4": 0.82, "O5": -1.12, "C6": -0.21, "O7": -1.09, "C8": 0.85, "O9": -1.11, "C10": 0.55, "O11": -1.19, "N12": -1.04}, "work_function_eV": {"clean": 4.16, "with_it": 4.56}, "d_band_centre_of_the_bonded_atoms_when_clean_eV": -0.31, "largest_move_of_a_slab_atom_Å": 0.25, "wavenumbers_cm-1": "136i 38 43 54 73 82 88 98 119 129 140 177 184 229 231 275 287 292 303 342 367 387 396 409 421 438 459 477 491 527 532 547 550 657 1000 1033 1081 1589 1605 1610 1941 1986 3314 3436 3456"}}, "notes": ["Whatever has over nine atoms other than H is in a wider cell than the rest. Each energy is taken against its own cell's clean slab.", "Past the top further bonds part, to give Mo(CO)4* + NH3* + CO*, so the path doesn't end at the equation's products, and any backward rate follows only from detailed balance."], "doubts": ["Some of these results are doubtful; see the notes after them."], "notes_on_the_results": {"doubts": ["NH3* had the program's warning on its electronic state: density in vacuum."]}, "run_times": ["a search for a fragment's poses with the learned potential PET-MAD (177 atoms): 3,627 s on 16 vCPUs (Intel Xeon).", "a search for a step's saddles with the learned potential PET-MAD (177 atoms): 7,775 s on 16 vCPUs (AMD EPYC).", "rev-vdW-DF2 search for a saddle and its ends in our DFT code, with the learned potential PET-MAD choosing the steps (177 atoms): 24,365 s on 16 vCPUs (Intel Xeon).", "rev-vdW-DF2 relaxation of a slab in our DFT code (162 atoms): 446 s on 16 vCPUs (Intel Xeon).", "rev-vdW-DF2 single point on a slab in our DFT code, with a search for lower electronic states, 3 runs (162 to 177 atoms): 199 to 4,169 s each on 16 vCPUs (AMD EPYC, Intel Xeon).", "r²SCAN+rVV10 single point on a slab in our DFT code, with a search for lower electronic states, 2 runs (162 to 177 atoms): 519 to 941 s each on 16 vCPUs (Intel Xeon).", "optB88-vdW single point on a slab in our DFT code, with a search for lower electronic states, 2 runs (162 to 177 atoms): 121 to 166 s each on 16 vCPUs (AMD EPYC).", "RPBE single point on a slab in our DFT code, with a search for lower electronic states, 2 runs (162 to 177 atoms): 101 to 185 s each on 16 vCPUs (Intel Xeon).", "searches for saddles and their ends with a learned potential, and not DFT (177 atoms): 47 s on one shared H100.", "rev-vdW-DF2 relaxation of a held top in our DFT code, with the learned potential PET-MAD choosing the steps (177 atoms): 1,663 s on 16 vCPUs (AMD EPYC).", "rev-vdW-DF2 force constants of an adsorbate by finite differences in our DFT code, 3 runs (177 atoms): 1,752 to 2,909 s each on 16 vCPUs (AMD EPYC, Intel Xeon)."]}